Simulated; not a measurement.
{"property": "migration barrier of a dopant or an impurity", "host": "BAs", "host_structure": "zinc-blende", "guest": "Ge", "defect": "interstitial Ge", "charge": 2, "unpaired_electrons": 0, "choice_of_charge": "A rough first look in r²SCAN tried the charges +4, +2 and 0. This one was taken as the lowest of those over part of the gap. It needn't be the stable one at a given Fermi level.", "definition": "The highest point of the lowest path that was found on which the guest can travel without end in at least one direction, counted from the defect's lowest form (a form is a relaxed local minimum), at a fixed charge and spin. As for diffusion in equilibrium, the path needn't pass through that form, though a guest that starts there has to get out of it first. The guest may take a host atom's site while that atom stays beside it (within 3.3 Å for the lowest form, unless the path has a lower one, and about 4.7 Å on the way, or 0.3 Å more in the larger cell). It leaves out the energy to form the defect, and any trapping at others.", "method": "Plane-wave PAW DFT in our DFT code, on the host's r²SCAN lattice, with the supercell fixed and all atoms free. Forms were relaxed from many starts and joined by climbing-image elastic bands, in r²SCAN at 420 eV, in 64 sites with 2×2×2 k-points. The search then went on from its low forms and hops in 216 sites with one mean-value k-point. In all it took 195 relaxations and 137 bands in r²SCAN. r²SCAN's barrier is from single points on the deciding structures, at 520 eV with 2×2×2 k-points. HSE06's adds to each of those the change from r²SCAN to HSE06 in the 64-site cell, where both relaxed the forms and the bands. HSE06 had no search of its own. The barrier has no spin polarisation. Single points at 420 eV, with the searches' k-points, then tested the lowest form and the highest saddle against r²SCAN's triplet and, if that lay under 2.5 eV above, against a start with opposite spins. Warnings about magnetism can come from those. A charged cell has a uniform background, and no correction, which would nearly cancel in a barrier. There is no zero-point, thermal, spin–orbit or added dispersion term.", "known_errors": "Against measured barriers of interstitials, r²SCAN missed 13 in covalent semiconductors, mostly silicon, by 0.11 eV on average (at worst 0.75 too low); 5 of H, Li and He in TiO₂, SnO₂ and In₂O₃ by 0.42 eV on average (at worst 1.15 too low); and 10 loosely measured ones, most in nitrides, by 0.43 eV on average (at worst 1.15 too low). HSE06 did about as well. None was of a halogen or in HfO₂, ZrO₂ or Al₂O₃, and a measured barrier can include trapping or be along a harder direction. The search can miss a lower form or path. A second one, with other random starts and twice the effort, moved 3 of 97 barriers by over 0.1 eV. VASP, on the same structures, came within 0.02 eV of 18 r²SCAN barriers of closed-shell defects in hosts with a gap, on average, and 0.11 at worst.", "doubts": ["Some of these results are doubtful; see the notes after them."], "migration_barrier_eV": {"r2SCAN": 1.94, "HSE06": 1.85}, "r2SCAN_barrier_is_for_travel": "in all three dimensions", "directions": {"about": "These are r²SCAN's as relaxed, and those by extent count from form A. Directions and planes are in the conventional cell, and stand for their equivalents, which together may span more dimensions than one path does. All but the lowest had a lighter search, and so are upper bounds.", "r2SCAN_barriers_by_extent_of_travel_eV": {"in all three dimensions": 1.96}, "if_it_never_rests_on_a_host_site": {"r2SCAN_barrier_eV": 1.3, "from_a_form_whose_r2SCAN_energy_is_eV": 0.65, "which_is": "Ge between the sites. Nearest to the guest are 4 B at 2.14 to 2.15 Å and 6 As at 2.58 Å."}}, "path": {"about": "Structures and energies here are r²SCAN's as relaxed, before the final single points, and energies count from form A. A letter stands for all of a form's copies by symmetry, and a hop may be taken either way. Up to five of the lowest forms are listed, with those on the path. Other atoms than those named may lie well off their sites.", "forms": {"A": {"r2SCAN_energy_eV": 0.0, "is": "Ge 0.5 Å from a site of As, with a displaced B atom 1.9 Å from it, and a host atom on another element's site. Nearest to the guest are 3 B at 1.94 to 2.01 Å and 1 As at 2.39 Å."}, "B": {"r2SCAN_energy_eV": 0.13, "is": "Ge on a site of B, with a displaced B atom 3.0 Å from it. Nearest to the guest are 4 As at 2.30 to 2.32 Å."}, "C": {"r2SCAN_energy_eV": 0.3, "is": "Ge 0.3 Å from a site of As, with a displaced B atom 2.0 Å from it, and a host atom on another element's site. Nearest to the guest are 3 B at 2.01 to 2.05 Å and 1 As at 2.34 Å."}, "D": {"r2SCAN_energy_eV": 0.44, "is": "Ge on a site of B, with a displaced B atom 2.0 Å from it. Nearest to the guest are 1 B at 2.00 Å and 3 As at 2.31 to 2.40 Å."}, "E": {"r2SCAN_energy_eV": 0.65, "is": "Ge between the sites. Nearest to the guest are 4 B at 2.14 to 2.15 Å and 6 As at 2.58 Å."}, "F": {"r2SCAN_energy_eV": 1.89, "is": "Ge 1.0 Å from a site of As, with a displaced As atom 2.2 Å from it. Nearest to the guest are 1 B at 1.93 Å, 1 As at 2.20 Å and 2 B at 2.25 to 2.29 Å."}}, "hops": [{"hop": 1, "between": ["F", "E"], "largest_moves": "Ge by 1.9 Å and As by 1.2 Å", "r2SCAN_energies_along_it_eV": [1.89, 1.96, 1.93, 1.63, 1.03, 0.65], "is_the_highest": true}], "a_sequence_of_hops_that_repeats": [1, 1], "at_the_highest_saddle": "Nearest to the guest are 1 B at 1.89 Å, 1 B at 2.14 Å and 1 As at 2.17 Å.", "r2SCAN_top_of_the_lowest_path_found_that_passes_through_A_as_relaxed_eV": 2.21}, "r2SCAN_as_relaxed_by_sites_in_the_supercell_eV": {"64": 1.88, "216": 1.96, "64, for the larger cell's form and saddle": 1.88}, "structures": {"about": "The cells are the host's r²SCAN ones. The atoms are those within 4.5 Å of the guest, in Å from it, as r²SCAN relaxed them. The saddle needn't lie beside the lowest form.", "space_group": "F-43m (216)", "conventional_cell_ang": [[4.784, 0.0, 0.0], [0.0, 4.784, 0.0], [0.0, 0.0, 4.784]], "supercell_ang": [[0.0, -14.351, 0.0], [-14.351, 0.0, 0.0], [0.0, 0.0, -14.351]], "lowest_form": ["Ge 0.00 0.00 0.00", "B 1.22 0.90 -1.22", "B -1.39 -0.86 -1.17", "B 1.17 -0.86 1.39", "As -1.22 1.67 1.21", "B 1.06 2.39 -1.06", "As -0.11 -2.00 -2.34", "As 2.34 -2.00 0.11", "As -0.09 -1.99 2.53", "As -2.53 -1.99 0.09", "As -2.49 0.46 -2.30", "As 2.30 0.46 2.50", "As 2.47 0.21 -2.47", "B 1.10 -3.15 -1.10", "B -1.30 -3.14 1.30", "As -2.61 0.34 2.61", "B 3.57 -0.84 -1.09", "B 1.09 -0.84 -3.57", "As -0.22 3.07 -2.36", "As 2.37 3.08 0.22", "B -3.72 -0.77 1.27", "B -1.27 -0.77 3.72", "As 0.05 3.03 2.66", "As -2.66 3.04 -0.05", "B -1.29 1.66 -3.48", "B 3.48 1.66 1.29", "B 1.14 1.65 3.73", "B -3.73 1.66 -1.14", "As -0.10 -4.33 0.10"], "highest_saddle": ["Ge 0.00 0.00 0.00", "B -1.34 0.64 1.17", "B 1.38 0.38 -1.60", "As 0.71 -1.79 -1.00", "B 1.43 -2.21 0.95", "As 0.09 1.67 2.24", "As -2.40 1.63 -0.30", "As 2.53 1.54 -0.27", "B -1.19 -2.24 -1.66", "As 0.08 1.54 -2.73", "B 1.29 2.75 0.92", "As -2.33 -0.87 2.13", "B -1.11 2.73 -1.50", "As 2.51 -0.87 2.09", "B 1.29 0.33 3.30", "As -2.30 -0.88 -2.72", "B -3.49 0.32 -1.49", "B 3.71 0.30 0.89", "As 2.58 -0.90 -2.78", "As 0.11 -3.29 2.09", "As 0.10 3.92 -0.30", "B -1.08 -2.07 3.28", "As -2.30 -3.30 -0.32", "B -1.09 0.30 -3.91", "B -3.48 -2.06 0.87", "As 2.65 -3.42 -0.28", "As 0.07 -3.44 -2.87"]}, "notes_on_the_results": {"doubts": ["In r²SCAN a form with the displaced host atom further from the guest, or the host further rearranged, lies up to 0.7 eV below the lowest compact form. It isn't the zero here, so the barrier may be too low by that much, or the defect may break up before it travels."]}, "warnings_in_any_run_including_those_set_aside": {"cutoff_below_recommended": "The cutoff of 420 eV is below the recommended 500 eV.", "neb_end_point": "The last end point has a residual force of 0.133 eV/Å, so the barrier from this end point is underestimated.", "lost_moment": "An atom or the cell lost its initial magnetic moment."}, "run_times": ["a first look at one charge, with several r²SCAN relaxations side by side, in our DFT code (65 atoms): 213 s on 16 vCPUs (AMD EPYC).", "a stretch of the search, which is many r²SCAN relaxations and elastic bands, in our DFT code, 8 runs (65 to 217 atoms): 1,395 to 6,887 s each on 16 vCPUs (AMD EPYC).", "r²SCAN single point, in our DFT code, 2 runs (65 atoms): 32 to 34 s each on 16 vCPUs (AMD EPYC).", "r²SCAN single point, at the higher cutoff and on the finer mesh, in our DFT code, 4 runs (217 atoms): 201 to 236 s each on 16 vCPUs (AMD EPYC).", "relaxations in r²SCAN and then in HSE06, in our DFT code, 2 runs (65 atoms): 147 to 156 s each on 16 vCPUs (AMD EPYC).", "elastic bands in r²SCAN and then in HSE06, with their ends' relaxations, in our DFT code, 2 runs (65 atoms): 704 to 912 s each on 16 vCPUs (AMD EPYC).", "HSE06 single point, in our DFT code (65 atoms): 101 s on 16 vCPUs (AMD EPYC).", "r²SCAN single points that test a closed shell against spin-polarised states, in our DFT code (217 atoms): 1,024 s on 16 vCPUs (AMD EPYC).", "r²SCAN and HSE06 single points that test a closed shell against spin-polarised states, in our DFT code, 2 runs (65 atoms): 517 to 654 s each on 16 vCPUs (AMD EPYC)."]}